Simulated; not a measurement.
{"formula": "Sr2AlSbTe5", "space_group": "Cmc2_1", "property": "relaxed structure and formation energy", "method": {"name": "r²SCAN+rVV10", "program": "our DFT code"}, "notes": ["A learned potential took the relaxation's first steps, and DFT finished it. No distortion of lower symmetry was looked for, except any that an order of spins or orbitals brings, so the crystal may be unstable against one.", "The values with spin–orbit coupling rest on a further run, with no atom moved. All the others leave it out. In our tests on six compounds, our DFT code and VASP differed by 0.01 eV per atom on average in the coupling's effect on the formation energy.", "The hull is built from a list of measured and predicted phases of these elements, in the same method. Most of those were relaxed by a learned potential and then loosely by DFT, which in a few left the potential's cell as it was.", "A label such as Sr1 counts that element's sites, in the structure's order.", "Our list of phases has no other structure of this formula, so none was compared.", "The gap in r²SCAN+rVV10 is typically 20 to 30% too narrow, by our tests."], "structure": {"cell": {"a": 4.372, "b": 19.714, "c": 13.8}, "sites": [["Sr", "4a", 0, 0.1125, 0], ["Sr", "4a", 0, 0.1264, 0.3609], ["Al", "4a", 0, 0.4395, 0.2542], ["Sb", "4a", 0, 0.2086, 0.656], ["Te", "4a", 0, 0.0403, 0.646], ["Te", "4a", 0, 0.2843, 0.0069], ["Te", "4a", 0, 0.3129, 0.3184], ["Te", "4a", 0, 0.3545, 0.6786], ["Te", "4a", 0, 0.4952, 0.9157]], "relaxed_in": "r²SCAN+rVV10", "before_relaxation": {"source": "a calculated one from the Alexandria database", "space_group": "Cmc2_1", "cell": {"a": 4.415, "b": 20.056, "c": 13.823}, "sites": [["Sr", "4a", 0, 0.1119, 0], ["Sr", "4a", 0, 0.125, 0.3631], ["Al", "4a", 0, 0.4363, 0.2477], ["Sb", "4a", 0, 0.2105, 0.6545], ["Te", "4a", 0, 0.0452, 0.6376], ["Te", "4a", 0, 0.2815, 0.0034], ["Te", "4a", 0, 0.3119, 0.3159], ["Te", "4a", 0, 0.3557, 0.6792], ["Te", "4a", 0, 0.4975, 0.9096]]}}, "values": {"formation_energy_eV_per_atom": -1.084, "energy_above_hull_meV_per_atom": 20, "cohesive_energy_eV_per_atom": 3.63, "band_gap_eV": 1.25, "gap_is_direct": false, "least_direct_gap_eV": 1.57, "density_g_per_cm3": 5.37, "volume_Å3_per_atom": 33.03, "magnetic_order": "none", "formation_energy_with_spin_orbit_eV_per_atom": -1.074, "band_gap_with_spin_orbit_eV": 1.17, "least_direct_gap_with_spin_orbit_eV": 1.41, "dimensions_of_bonding": 3, "is_polar": true, "nearest_neighbours_Å": {"Al–Te": 2.57, "Sb–Te": 2.89, "Sr–Te": 3.33}, "neighbours": {"Sr1": "8 Te at 3.36 to 3.64 Å", "Sr2": "7 Te at 3.33 to 3.72 Å [1 more Te at 4.28 Å]", "Al": "4 Te (1 at 2.57, 1 at 2.65 and 2 at 2.68 Å) [AlTe₄ tetrahedron, angles 100 to 114°]", "Sb": "6 Te at 2.89 to 3.32 Å [SbTe₆ octahedron, uneven bonds, angles 84 to 93°]", "Te1": "2 Al at 2.68 Å (109° apart), 1 Sb at 3.32 Å and 1 Sr at 3.62 Å", "Te2": "2 Sb at 3.01 Å (93° apart) and 3 Sr (1 at 3.39 and 2 at 3.45 Å)", "Te3": "1 Al at 2.65 Å, 2 Sb at 3.16 Å and 3 Sr (2 at 3.64 and 1 at 3.72 Å)", "Te4": "1 Sb at 2.89 Å and 4 Sr (2 at 3.35 and 2 at 3.36 Å)", "Te5": "1 Al at 2.57 Å and 4 Sr (2 at 3.33 and 2 at 3.39 Å)"}, "shortest_distances_of_other_pairs_Å": {"Al–Sb": 3.89}, "lowest_mixture_of_other_formulas": [{"formula": "SrAl2Te4", "space_group": "P4/nbm", "share_of_atoms": 0.389, "formation_energy_eV_per_atom": -1.0, "structure_is_by_analogy": true}, {"formula": "SrTe", "space_group": "Fm-3m", "share_of_atoms": 0.333, "formation_energy_eV_per_atom": -2.04, "structure_is_from": "the Materials Project"}, {"formula": "Sb2Te3", "space_group": "R-3m", "share_of_atoms": 0.278, "formation_energy_eV_per_atom": -0.128, "structure_is_from": "the Materials Project"}], "energy_above_that_mixture_meV_per_atom": 20}, "notes_on_the_results": {"notes": ["Through its 8 Te, Sr1 shares faces with 2 Sr, edges with 4 Sr, 2 Al and 3 Sb, and corners with 4 Sr, 2 Al and 3 Sb. Through its 7 Te, Sr2 shares faces with 2 Sr, edges with 4 Sr and 3 Sb, and corners with 4 Sr, 3 Al and 2 Sb. Through its 4 Te, Al shares edges with 2 Sr and 2 Sb, and corners with 5 Sr and 2 Al (Al–Te–Al 109°). Through its 6 Te, Sb shares edges with 6 Sr, 2 Al and 2 Sb, and corners with 5 Sr.", "The formation energy is relative to fcc Sr (ferromagnetic in r²SCAN+rVV10, unlike the real metal; the moments lower that metal by about 8 meV per Sr atom), fcc Al, rhombohedral Sb and trigonal Te.", "No moments survive from a start with parallel spins.", "The band gap is indirect, from a point near k = (0.22, 1, 0) to Γ. The least direct gap lies at Γ. Here k is in the reciprocal axes of the conventional cell."], "on_the_method": {"known_error": "On compounds with a large volume per atom in our tests, it missed measured formation enthalpies by 0.06 eV per atom and volumes by 1.7% on average. Its competing phases and elements may have used any of our builds. Put on one zero, their energies agreed within 0.13 meV per atom in nine of ten, but about one magnetic run in fifty ended in another state."}}, "run_times": {"relaxation_and_ground_state": ["The learned potential PET-MAD, first guess at the structure, which DFT may not use (18 atoms): 10 s on 4 vCPUs (AMD EPYC).", "Our DFT code, r²SCAN+rVV10 single point, 2 runs (18 atoms): 19 s (10 k-points) and 43 s (20 k-points, spin-polarised) on 4 vCPUs (AMD EPYC).", "Our DFT code, r²SCAN+rVV10 single point (18 atoms, 80 k-points): 22 s on 16 vCPUs (AMD EPYC).", "Our DFT code, r²SCAN+rVV10 relaxation (18 atoms, 20 k-points, 7 steps): 18 s on 16 vCPUs (AMD EPYC).", "Our DFT code, r²SCAN+rVV10 single point with band energies, 4 runs (18 atoms, 20 k-points): from 16 s (bands at 14 k-points) to 27 s (bands at 54 k-points) on 16 vCPUs (AMD EPYC), summing to 85 s.", "Our DFT code, r²SCAN+rVV10+SOC single point with band energies (18 atoms, 10 k-points, bands at 11 k-points): 37 s on 16 vCPUs (AMD EPYC).", "Together these used 48 vCPU-minutes."]}}